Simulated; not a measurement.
{"formula": "RbNiPO4", "space_group": "R-3", "property": "refractive index and optical absorption", "method": {"name": "r²SCAN+U by independent particles, moved to HSE06's gap, without excitons, local fields, phonons or spin–orbit coupling", "program": "dft", "known_error": "We have no test on magnets, and in our tests on 54 other crystals with direct gaps over 1.2 eV, it missed the refractive index measured below the gap by 3% on average."}, "notes": ["In a magnet one shift for all transitions is crude, and those within an ion's own shell, which colour many such crystals, are missing.", "The onsets share the error of HSE06's gap. In our tests on 44 magnetic insulators of 3d metals, HSE06 missed the measured gap, mostly an edge of absorption, by 0.7 eV on average, and was usually too wide.", "The remaining notes are on the crystal's structure and ground state.", "In our tests on oxides of divalent Mn or Ni, the gap in r²SCAN with a U was mostly too narrow, by up to 1.8 eV.", "r²SCAN+U can choose the wrong magnetic order, or give one to a crystal that really has none."], "caution": "Some of these results are doubtful; see the notes after them.", "structure": {"cell": {"a": 4.873, "c": 29.16}, "sites": [["Rb", "6c", 0, 0, 0.2105], ["Ni", "6c", 0, 0, 0.3346], ["P", "6c", 0, 0, 0.0582], ["O", "6c", 0, 0, 0.1105], ["O", "18f", 0.0047, 0.3052, 0.9592]], "relaxed_in": "r²SCAN+U (U = 2.4 eV on Ni)", "starting_structure": "a guess, made by putting other elements into another crystal's structure, and relaxing or resizing it with learned potentials"}, "values": {"refractive_index_at_long_wavelengths": 1.64, "electronic_permittivity": 2.68, "refractive_index_at_589_nm": 1.65, "refractive_index_at_589_nm_by_polarisation": {"across c": 1.66, "along c": 1.65}, "birefringence_at_long_wavelengths": 0.007, "birefringence_at_589_nm": 0.008, "abbe_number": 57, "onset_of_direct_absorption_at_1_per_μm_eV": 5.39, "onset_above_band_gap_eV": 0.0, "onset_of_direct_absorption_at_10_per_μm_eV": 5.74, "direct_absorption_at_589_nm_per_μm": 0, "efficiency_of_an_ideal_solar_cell_0.5_μm_thick_by_direct_absorption_percent": 0.0}, "ground_state": {"method": "r²SCAN+U", "program": "dft", "energy_above_hull_meV_per_atom": 0, "magnetic_order": "antiferromagnetic"}, "notes_on_the_results": {"notes": ["Every transition is moved up by 1.23 eV, which makes the least direct gap 5.39 eV, as in HSE06. That is also its band gap.", "The transition across r²SCAN+U's least direct gap is weak: its Kane energy 2|p|²/m is 0.11 eV, as a mean over polarisations (0.15 across c and 0.04 along c). The first transition at that point whose mean Kane energy is 1 eV or more lies 2.16 eV higher.", "Some polarisation reaches 1 per μm at 5.39 eV, and at 5.53 eV all of them do, a spread of 0.14 eV. By axis, it is first reached at 5.39 eV across c and 5.52 eV along c.", "Up to 12 eV, the mean ε₂, smoothed by 0.1 eV, has peaks of 0.86 at 5.8 eV and 0.91 at 7.7 eV.", "The order of its spins splits polarisations that the given structure makes alike, so the spread of the onsets is unsure, and the birefringence may owe something to that order."]}, "run_times": {"this_property": ["HSE06 single point with band energies (28 atoms, 16 k-points, bands at 6 k-points, spin-polarised): 2.2 min on 16 vCPUs (Intel Xeon).", "r²SCAN+U single point with independent-particle optics (28 atoms, 128 k-points, 217 bands, k·p interpolation between the k-points, spin-polarised): 90 s on 16 vCPUs (AMD EPYC).", "r²SCAN+U single point with independent-particle optics (28 atoms, 128 k-points, 1 k-point for the optics, 69 empty bands, spin-polarised): 98 s on 16 vCPUs (Intel Xeon).", "Together these used 85 vCPU-minutes."]}}